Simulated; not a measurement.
{"formula": "IrSb2", "space_group": "P2_1/c", "property": "point defect", "of": {"defect": "Ir vacancy"}, "method": {"name": "r²SCAN supercell at one k-point, searched from several starting structures in PBEsol, corrected for its size, and set against HSE06's band edges", "program": "VASP 6.6.1, with our DFT code for the band edges and the permittivity, and pydefect 0.10.1 for the correction", "known_error": "This sort of defect wasn't checked systematically, but donors' levels deeper than 0.1 eV were 0.4 eV from measured ones on average, and anion vacancies' 0.6 eV; formation energies were 0.5 eV off for Schottky and Frenkel pairs, nearly all in halides, and a like calculation of neutral oxygen vacancies was 0.8 eV off."}, "notes": ["Charges from +3 to −3 were calculated, in a supercell of 48 atoms whose images lie 9.8 Å apart. There, at one mean-value k-point, away from Γ, VASP relaxed 16 defect structures with PBEsol, and then, with r²SCAN, the best at each charge that the defect held. A relaxation stops, often at its first step in the second functional, once it is predicted to gain under 4 meV more in the first or 8 meV in the second, and that gain is counted. One that runs out of steps may have up to 50 meV left. The size correction (after Kumagai and Oba) uses a static permittivity of 29 to 31 by axis."], "caution": "Some of these results are doubtful; see the notes after them.", "values": {"host_band_gap_eV": 0.76, "stable_charges": null, "transition_levels": [{"charges": "+1/0", "above_valence_band_eV": 0.32, "below_conduction_band_eV": 0.44}, {"charges": "0/-1", "above_valence_band_eV": 0.47, "below_conduction_band_eV": 0.29}], "formation_energy_with_fermi_level_at_valence_band_top_eV": {"+1": 2.33, "0": 2.65, "-1": 3.12}, "formation_energy_with_fermi_level_in_mid_gap_eV": 2.65, "growth_for_these_energies": {"favours_the_defect": "most", "chemical_potentials_from_elements_at_0_K_eV": {"Ir": -0.69}, "in_equilibrium_with": ["solid IrSb₃ from the Materials Project"]}, "opposite_growth": {"chemical_potentials_from_elements_at_0_K_eV": {"Ir": 0.0}, "in_equilibrium_with": ["elemental Ir"], "adds_to_formation_energy_eV": 0.69}, "unpaired_electrons": {"+1": 0, "0": 1, "-1": 2}, "capture_of_a_carrier": {"charge_before": 1, "captures": "electron", "zero_phonon_line_eV": 0.44, "relaxation_energy_eV": 0.08, "mean_phonon_energy_meV": null, "huang_rhys_factor": null, "classical_barrier_to_nonradiative_capture_eV": null, "emission_peak_if_radiative_eV": 0.36, "emission_width_at_300_K_eV": 0.15}}, "structure": {"cell": {"a": 6.647, "b": 6.594, "c": 6.746, "beta": 114.76}, "sites": [["Ir", "4e", 0.2287, 0.0007, 0.21], ["Sb", "4e", 0.1555, 0.6372, 0.3225], ["Sb", "4e", 0.3505, 0.1338, 0.6223]], "relaxed_in": "r²SCAN", "starting_structure": "a calculated one from the Materials Project"}, "ground_state": {"method": "r²SCAN", "program": "our DFT code", "energy_above_hull_meV_per_atom": 0, "magnetic_order": "none"}, "notes_on_the_results": {"notes": ["Aligned by the mean electrostatic potential, HSE06's valence-band top lies 0.16 eV below r²SCAN's, and its conduction-band bottom 0.04 eV above r²SCAN's, whose gap is 0.55 eV with the supercell's settings. These values leave out spin–orbit coupling, which widens the ground state's gap by 0.04 eV. Unless it is said below, a deep level stays put while those edges move, so its depth changes by that edge's shift.", "At a charge of +1, its 6 nearest Sb (at first 2.61 to 2.70 Å away) move by up to 0.2 Å inwards, and its nearest Ir (at first 3.17 Å away) moves by under 0.05 Å on average. At a charge of 0, with one unpaired electron and 46% of the atoms' spin on four Sb and two Ir, its 6 nearest Sb (at first 2.61 to 2.70 Å away) move by up to 0.2 Å inwards, and its nearest Ir (at first 3.17 Å away) moves by under 0.05 Å on average. At a charge of −1, with two unpaired electrons and 42% of the atoms' spin on three Sb and two Ir, its 6 nearest Sb (at first 2.61 to 2.70 Å away) move by up to 0.2 Å inwards, and its nearest Ir (at first 3.17 Å away) moves by under 0.05 Å on average.", "At a charge of +1 the defect can capture an electron from the conduction-band bottom, which frees 0.44 eV. The atoms then move, by 1.8 amu^½ Å in mass-weighted distance, and give 0.08 eV to phonons, so the emission peaks at 0.36 eV. They relax too little within the cell for the phonons' energy to be told from noise, but by a classical estimate the band is 0.15 eV wide at half its height at 300 K. As it came, that energy is 15 meV, for a Huang–Rhys factor of 5.2, which is only for information. The two states' parabolas cross 0.42 eV up, which is the classical barrier to capture without light. Any error in HSE06's gap passes into these energies. With so little relaxation the barrier can't be told from noise either. In our tests in GaN, this method's emission peaks were 0.15 to 0.9 eV too low.", "These further numbers aren't settled. A state at a charge of −2 isn't counted, since a carrier is too loosely held for this method to be trusted on its energy. If it is counted, then by r²SCAN's own states, at +1, 0, −1, −2 and −3, (−1/−2) lies 0.14 eV below the conduction-band bottom. A carrier in a wide orbital is counted from its band edge there, and moves with it from r²SCAN to HSE06. The energy of so spread an electron depends on the cell. At its one k-point, the perfect crystal's lowest empty level lies 0.11 eV above the conduction-band bottom.", "A separate search, for the crystal's doping limits, found this defect lower, with a formation energy at the valence-band top of 3.69 eV at a charge of −2. So which charges are stable isn't settled, nor is any level or energy that this undercuts. Two or more of the vacancy's holes can bond the anions around it in many ways, and the search began from few of those. In our tests on cations' vacancies a wider one lowered some states by over 1 eV, and changed the stable charges of 25 of 38, mostly by adding a positive one low in the gap. So at the charges that hold that many holes the energy may be too high, and a stable charge or a level may be missing or wrong.", "These numbers aren't settled, and are only for information. The charges that came out stable are +1, 0 and −1.", "The charge 0 is stable by only 0.08 eV, which is within this method's error, so it may not be stable at all. Each charge's spin was chosen at a k-point that splits degenerate levels, and in PBEsol unless another came close there, so a higher one may be the true one.", "The remaining notes are on the crystal's structure and ground state.", "An estimate puts this formula's other structure higher. It rests on a stored DFT result in ABINIT's r²SCAN, shifted by a fit to the scale of our DFT code's r²SCAN. Only the shift depends on a structure that a learned potential relaxed.", "Without spin–orbit coupling, a narrow gap in r²SCAN of a compound of Sb, Te, Hg or Tl can be too wide as well as too narrow."]}, "run_times": {"this_property": ["Our DFT code, r²SCAN single point (12 atoms, 32 k-points): 9 s on 4 vCPUs (AMD EPYC).", "Our DFT code, HSE06 single point with band energies (12 atoms, 64 k-points, bands at 8 k-points): 5.0 min on 16 vCPUs (AMD EPYC).", "Our DFT code, r²SCAN single point with band energies (12 atoms, 72 k-points, bands at 4 k-points): 14 s on 4 vCPUs (AMD EPYC).", "Our DFT code, r²SCAN DFPT Γ-point phonons, permittivity and Born charges with their ground state (12 atoms, 96 k-points, 288-point k-mesh for the density and further k-points of its own for the field's response): 4.4 min on 16 vCPUs (AMD EPYC).", "pydefect, finite-size charge corrections, 19 runs: 2 to 3 s each on 4 vCPUs, summing to 42 s.", "Its runs, timed or not, include those on the perfect crystal, and any on an element, but not those behind its hull of competing phases."]}}